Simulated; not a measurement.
{"formula": "NdGaO3", "space_group": "Pnma", "property": "the optical frequencies, with the atoms that move in each", "method": {"name": "lattice dynamics at Γ, starting from the crystal as relaxed in revPBE", "program": "our DFT code", "run_in": "revPBE", "as_run": ["Our DFT code calculated the vibrations at Γ by perturbation theory in revPBE, for the relaxed crystal."], "in_general": "The harmonic frequencies at the zone centre of the primitive cell are calculated in the ground state's own method and magnetic order, for a metal or an insulator. They leave out the longitudinal shift, anharmonicity and the rest of the zone, so they can't show that a crystal is stable. Against 15 or more crystals' measurements, r²SCAN's and HSE06's highest frequency was typically 2 or 3% off, more if soft. Our DFT code gives the force constants, or VASP the forces on displaced atoms, from which our own scripts take them. The scripts impose the crystal's symmetry and the acoustic sum rule, and find the modes.", "caveats": ["Our PAW files hold the 4f electrons of Nd in the core, as those of a trivalent ion, so its 4f moments and levels are left out unless a method treats that shell by name."]}, "notes": ["Our DFT code calculated the vibrations at Γ by perturbation theory in revPBE, for the relaxed crystal."], "structure": {"cell": {"a": 5.665, "b": 7.854, "c": 5.499}, "sites": [["Nd", "4c", 0.0539, 0.25, 0.4863], ["Ga", "4a", 0, 0, 0], ["O", "4c", 0.4761, 0.25, 0.5886], ["O", "8d", 0.2055, 0.5472, 0.7076]], "relaxed_in": "revPBE", "starting_structure": "a measured one from the Crystallography Open Database"}, "values": {"lowest_optical_vibration_at_Γ_in_cm⁻¹": 87, "highest_vibration_at_Γ_without_the_longitudinal_shift_in_cm⁻¹": 614}, "notes_on_the_results": {"notes": ["Optical vibrations at Γ in cm⁻¹, each with the element that has the largest share of its kinetic energy: 87 (85% Nd), 99 (94% Nd), 105 (74% Nd), 105 (98% Nd), 108 (72% Nd), 133 (97% Nd), 137 (90% Nd), 148 (83% Ga), 150 (99% Nd), 153 (75% Ga), 155 (89% Nd), 161 (42% Nd), 163 (37% Ga), 168 (54% Ga), 173 (96% Ga), 208 (96% O), 214 (64% Ga), 220 (67% Ga), 226 (87% O), 230 (58% O), 236 (59% Ga), 248 (99% O), 256 (52% O), 259 (48% Ga), 267 (43% O), 268 (81% Ga), 273 (68% Ga), 280 (99% O), 288 (76% Ga), 302 (98% O), 304 (74% O), 305 (98% O), 310 (88% O), 324 (91% O), 326 (99% O), 330 (100% O), 335 (92% O), 339 (98% O), 340 (98% O), 351 (99% O), 359 (87% O), 403 (89% O), 434 (100% O), 434 (99% O), 445 (100% O), 446 (97% O), 471 (97% O), 481 (98% O), 489 (95% O), 491 (100% O), 503 (98% O), 509 (92% O), 513 (99% O), 532 (99% O), 560 (97% O), 592 (100% O), 614 (100% O). In a polar crystal these are the transverse frequencies.", "Each element's frequency in cm⁻¹, if one of its atoms moved in every primitive cell, all in step, with the other atoms held, as a root mean square over sites and directions: Nd 143, Ga 227 and O 393. The root mean square of all the frequencies at Γ, with the three acoustic ones as zero, is 327 cm⁻¹."]}, "run_times": {"this_calculation": ["Our DFT code, revPBE DFPT Γ-point phonons with their ground state (20 atoms, 36 k-points): 55 s on 16 vCPUs (AMD EPYC)."]}}